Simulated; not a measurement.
{"formula": "In2Ga4O9", "space_group": "P-3c1", "property": "electric field gradients and quadrupole couplings", "method": {"name": "r²SCAN", "program": "dft", "known_error": "In our tests on 74 crystals, 83 quadrupole couplings of various elements lay typically 10% from the measured ones, and within 25% four times in five, though small ones can be far off."}, "notes": ["The gradients are for atoms at rest. Vzz is the tensor's principal value of largest size. A coupling is the size of eQVzz/h, for the isotope's tabulated quadrupole moment Q (Stone, IAEA, INDC(NDS)-0833, 2021). A site's number counts its element's sites in the structure's order.", "Spin–orbit coupling is left out, which can move the gradients at and beside In. In our tests it moved some heavy elements' by next to nothing, and Bi's in Bi₂Se₃ by over half.", "The remaining notes are on the crystal's structure and ground state.", "The gap in r²SCAN is typically 20 to 30% too narrow, by our tests."], "caution": "Some of these results are doubtful; see the notes after them.", "structure": {"cell": {"a": 5.158, "c": 13.838}, "sites": [["In", "4c", 0, 0, 0.1397], ["Ga", "4d", "1/3", "2/3", 0.019], ["Ga", "4d", "1/3", "2/3", 0.3108], ["O", "6f", 0.6785, 0, 0.25], ["O", "12g", 0.0295, 0.3876, 0.419]], "relaxed_in": "r²SCAN", "starting_structure": "a calculated one from the Alexandria database"}, "values": {"sites": {"In": {"Vzz_1e21_V_per_m2": 6.99, "asymmetry": 0.0, "isotope": "115In", "quadrupole_coupling_size_MHz": 131, "highest_NQR_line_MHz": 21.8}, "Ga1": {"Vzz_1e21_V_per_m2": 1.54, "asymmetry": 0.0, "Vzz_axis": "along c", "isotope": "69Ga", "quadrupole_coupling_size_MHz": 6.35, "highest_NQR_line_MHz": 3.18}, "Ga2": {"Vzz_1e21_V_per_m2": 2.58, "asymmetry": 0.0, "Vzz_axis": "along c", "isotope": "69Ga", "quadrupole_coupling_size_MHz": 10.7, "highest_NQR_line_MHz": 5.34}, "O1": {"Vzz_1e21_V_per_m2": -6.29, "asymmetry": 0.82, "isotope": "17O", "quadrupole_coupling_size_MHz": 3.89, "highest_NQR_line_MHz": 1.06}, "O2": {"Vzz_1e21_V_per_m2": -4.25, "asymmetry": 0.58, "isotope": "17O", "quadrupole_coupling_size_MHz": 2.63, "highest_NQR_line_MHz": 0.745}}}, "ground_state": {"method": "r²SCAN", "program": "dft", "energy_above_hull_meV_per_atom": 51, "magnetic_order": "none"}, "notes_on_the_results": {"notes": ["By Löwdin's projections, Ga1's p orbital along the axis of Vzz holds 0.41 electrons, and the two across it 0.42 each on average; Ga2's p orbital along the axis of Vzz holds 0.41 electrons, and the two across it 0.42 each on average. These counts move charge from anions to cations, so they compare only between sites with like neighbours, and to about 0.03 electron. In our tests an imbalance of under 0.2 electron followed the gradient poorly.", "Where the asymmetry is near 1, Vzz's sign and axis say little."]}, "run_times": {"this_property": ["r²SCAN single point with electric field gradients (30 atoms, 144 k-points): 8 s on 16 vCPUs (AMD EPYC).", "r²SCAN single point (30 atoms, 144 k-points): 9 s on 16 vCPUs (AMD EPYC).", "Together these used 4.5 vCPU-minutes."]}}